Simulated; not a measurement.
{"formula": "Zr6RhP2", "space_group": "P-62m", "property": "Bader charges", "method": {"name": "r²SCAN, with Bader's analysis of the density", "program": "our DFT code", "known_error": "In our tests on over 100 crystals, our DFT code's and VASP's mean charges of an element differed by 0.01 e in the median, and by about 0.3 e at most, in perchlorates, where our DFT code's match a calculation with all the electrons."}, "notes": ["Sites are numbered by element in the order of the structure's list, and are given only where an element's atoms differ by 0.05 e or more.", "A Bader charge is not an oxidation state: in a salt it's usually smaller, and in an alloy it also counts how the atoms share the space.", "Our own script averages the atoms' charges, and gives any maximum of the density on a bond between two like atoms of a non-metal or metalloid to those atoms.", "Electrons between the atoms, as in an electride, count as an atom's unless the density has a maximum there."], "values": {"mean_charges_e": {"Zr": 1.04, "Rh": -2.32, "P": -1.97}, "charges_of_unlike_sites_e": {"Zr1": 1.01, "Zr2": 1.08}, "mean_basin_volumes_Å3": {"Zr": 16.7, "Rh": 24.5, "P": 23.8}}, "structure": {"cell": {"a": 7.437, "c": 3.599}, "sites": [["Zr", "3f", 0.4178, 0, 0], ["Zr", "3g", 0.7405, 0, 0.5], ["Rh", "1a", 0, 0, 0], ["P", "2d", "1/3", "2/3", 0.5]], "relaxed_in": "r²SCAN", "starting_structure": "a calculated one from the Open Quantum Materials Database"}, "ground_state": {"method": "r²SCAN", "program": "our DFT code", "energy_above_hull_meV_per_atom": 71, "magnetic_order": "none"}, "run_times": {"this_property": ["Our DFT code, r²SCAN single point with Bader charges (9 atoms, 686 k-points): 30 s on 4 vCPUs (AMD EPYC)."]}}